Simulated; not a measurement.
{"formula": "IrTeSe", "space_group": "P3m1", "property": "plasma frequency and Fermi velocity", "method": {"name": "r²SCAN+rVV10", "program": "Our DFT code and BoltzTraP2 26.3.1", "known_error": "In our tests on 28 metals, its plasma frequencies missed the measured ones by 13% in the median and were mostly too high, most of all in the magnets Fe and FeSn, at 1.7 and 2.6 times the measured."}, "notes": ["BoltzTraP2 interpolated the bands from 375 irreducible k-points. The sums over the Fermi surface are at 300 K, without spin–orbit coupling. The plasma frequency is Drude's, unscreened. All electrons are taken to have one mean free path λ, which isn't calculated. Correlations that make electrons heavier are left out."], "values": {"plasma_frequency_eV": 4.71, "rms_fermi_velocity_1e5_m_per_s": 5.3, "resistivity_times_mean_free_path_1e-16_ohm_m2": 12.9, "lowest_plasma_frequency_eV": 3.74, "highest_plasma_frequency_eV": 5.13, "resistivity_times_mean_free_path_along_best_axis_1e-16_ohm_m2": 11.0, "resistivity_times_mean_free_path_along_worst_axis_1e-16_ohm_m2": 19.4}, "structure": {"cell": {"a": 3.811, "c": 5.243}, "sites": [["Ir", "1a", 0, 0, 0], ["Te", "1b", "1/3", "2/3", 0.2719], ["Se", "1c", "2/3", "1/3", 0.7625]], "relaxed_in": "r²SCAN+rVV10", "starting_structure": "a calculated one from the Alexandria database"}, "ground_state": {"method": "r²SCAN+rVV10", "program": "our DFT code", "energy_above_hull_meV_per_atom": 96, "magnetic_order": "none"}, "repeats": [{"of": "a sum over the Fermi surface", "report": ["Fermi surface at 300 K, on the structure that our DFT code relaxed, by BoltzTraP2 on VASP's bands in r²SCAN+rVV10 without spin–orbit coupling.", "The plasma frequency is 5.12 eV in the ab plane and 3.73 along c, with a root mean square of 4.70. The root-mean-square velocity is 5.29 × 10⁵ m/s. On its own k-mesh and at 300 K, this sum has 0.66 states per eV and atom at the Fermi level.", "With one mean free path for all electrons, the resistivity times that path is 11.0 × 10⁻¹⁶ Ω m² in the ab plane and 19.5 along c, with a harmonic mean of 12.9.", "Each run chooses its own uniform k-mesh, which here has 3,757 points, so part of any difference from another run may be the mesh's."], "run_times": {"this_calculation": ["BoltzTraP2, band interpolation and Boltzmann transport, 2 runs (3 atoms, 3 bands): 8 s (131 irreducible k-points) and 8 s (375 irreducible k-points) on 4 vCPUs (AMD EPYC)."]}}], "notes_on_the_results": {"notes": ["The plasma frequency is 5.13 eV in the ab plane and 3.74 along c, with a root mean square of 4.71. On their own k-mesh, these sums have 0.66 states per eV and atom at the Fermi level.", "The resistivity times λ is 11.0 × 10⁻¹⁶ Ω m² in the ab plane and 19.4 along c, with a harmonic mean of 12.9."]}, "run_times": {"this_property": ["Our DFT code, r²SCAN+rVV10 single point with band energies, 3 runs (3 atoms, 800 k-points): from 9 s (bands at 320 k-points) to 26 s (bands at 375 k-points) on 4 vCPUs, summing to 55 s.", "BoltzTraP2, band interpolation and Boltzmann transport, 2 runs (3 atoms, 3 bands): 7 s (131 irreducible k-points) and 7 s (375 irreducible k-points) on 4 vCPUs.", "Together these used 4.6 vCPU-minutes."]}}